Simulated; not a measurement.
{"formula": "BaTa2O6", "space_group": "C2/m", "property": "lattice thermal conductivity", "of": {"temperature_K": 600}, "method": {"name": "the phonons' Boltzmann equation with three-phonon, four-phonon and isotope scattering, and wave-like tunnelling between branches, on forces from r²SCAN", "program": "The DFT code, phono3py 4.13 and FourPhonon 1.3, with our own scripts for the force constants", "known_error": "In our test of r²SCAN near 300 K on 7 crystals with such strongly damped phonons, it was typically a factor of 1.4 from the measured value, and mostly too low."}, "notes": ["The crystal is taken as perfectly ordered, and any mixing of its elements on one kind of site, as in a solid solution, would usually lower the conductivity, and greatly if their masses differ widely.", "The conductivity is a mean over directions, for the perfect lattice as it is at 0 K, whether or not that survives to this temperature.", "The force constants were fitted to the forces in 158 randomly displaced supercells, with Born charges found by perturbation theory with r²SCAN.", "The strongest bonds set the cubic forces' share, which says little of a loosely held atom.", "The carriers' medians are weighted by the heat that each mode carries, and that of the free path needn't be the product of the other two. These medians follow whichever modes still carry the heat, so more scattering can raise them.", "The carriers' speed along a direction is only its part that way, and the figures that name no direction are of the mean.", "Branches are counted from the lowest at each wavevector.", "The phonons' mesh has 1,050 wavevectors, and a listed mode's share of the heat is that of all its equivalent wavevectors together. The modes nearest Γ also stand for the longer waves that the mesh misses, so their shares, and those of the lowest frequencies, depend on the mesh.", "Tunnelling between branches is in the conductivity, and is left out of the shares of the heat and of the medians.", "Wavevectors q are in the reciprocal axes of the conventional cell.", "The values leave out spin–orbit coupling.", "The remaining notes are on the crystal's structure and ground state.", "In a wide-gap oxide of Ti, V, Nb, Ta, Mo or W, the gap in r²SCAN is typically 0 to 15% below the measured edge of absorption, by our tests."], "caution": "Some of these results are doubtful; see the notes after them.", "values": {"conductivity_W_per_m_K": 2.5, "conductivity_by_axis_W_per_m_K": {"a": 2.2, "b": 3.6, "c": 1.6}, "principal_conductivities_W_per_m_K": [1.5, 2.6, 3.6], "isotopically_pure_conductivity_W_per_m_K": 2.6, "conductivity_in_100_nm_grains_W_per_m_K": 2.0, "conductivity_by_axis_within_one_100_nm_grain_W_per_m_K": {"a": 1.6, "b": 3.0, "c": 1.3}, "frequency_below_which_heat_is_carried_in_100_nm_grains_cm-1": {"50%": 81, "90%": 542}, "percent_of_heat_by_the_lowest_three_branches_in_100_nm_grains": 52, "lattice_thermal_diffusivity_mm2_per_s": 1.0, "isochoric_heat_capacity_MJ_per_m3_K": 2.44, "heat_carriers": {"median_free_path_nm": 7.2, "median_speed_km_per_s": 2.4, "median_lifetime_ps": 3.7, "percent_of_heat_capacity_that_carries_half_the_heat": 1.5}, "heat_carriers_along_the_best_direction": {"median_speed_km_per_s": 2.1, "median_lifetime_ps": 1.8, "percent_of_heat_capacity_that_carries_half_the_heat": 2.1}, "heat_carriers_along_the_worst_direction": {"median_speed_km_per_s": 1.5, "median_lifetime_ps": 6.8, "percent_of_heat_capacity_that_carries_half_the_heat": 0.34}, "frequency_below_which_heat_is_carried_cm-1": {"50%": 55, "90%": 449}, "percent_of_heat_by_frequency_cm-1": {"0 to 100": 67, "100 to 200": 14, "200 to 300": 4, "300 to 400": 4, "400 to 500": 3, "500 to 600": 3, "600 to 700": 2, "over 700": 4}, "percent_of_heat_by_branch": {"1": 22, "2": 23, "3": 17, "4": 5, "5": 3, "6": 3, "7 to 27": 27}, "modes_that_carry_the_most_heat": [{"branch": 1, "at": "q = (1/5, 0, −1/7)", "equivalent_wavevectors": 2, "frequency_cm-1": 16, "speed_km_per_s": 2.1, "lifetime_ps": 150, "percent_of_heat": 3.2}, {"branch": 2, "at": "q = (0, 1/15, 0)", "equivalent_wavevectors": 2, "frequency_cm-1": 17, "speed_km_per_s": 2.9, "lifetime_ps": 78, "percent_of_heat": 2.7}, {"branch": 2, "at": "q = (1/5, 0, 0)", "equivalent_wavevectors": 2, "frequency_cm-1": 20, "speed_km_per_s": 2.7, "lifetime_ps": 66, "percent_of_heat": 2.5}, {"branch": 1, "at": "q = (0, 0, 1/7)", "equivalent_wavevectors": 2, "frequency_cm-1": 16, "speed_km_per_s": 2.5, "lifetime_ps": 74, "percent_of_heat": 2.1}, {"branch": 1, "at": "q = (0, 1/15, 0)", "equivalent_wavevectors": 2, "frequency_cm-1": 11, "speed_km_per_s": 2.1, "lifetime_ps": 120, "percent_of_heat": 2.0}, {"branch": 1, "at": "q = (1/5, 1/15, −1/7)", "equivalent_wavevectors": 4, "frequency_cm-1": 23, "speed_km_per_s": 2.5, "lifetime_ps": 39, "percent_of_heat": 1.9}, {"branch": 3, "at": "q = (1/5, 1/15, 0)", "equivalent_wavevectors": 4, "frequency_cm-1": 48, "speed_km_per_s": 5.0, "lifetime_ps": 9.2, "percent_of_heat": 1.9}, {"branch": 3, "at": "q = (1/5, 1/15, −1/7)", "equivalent_wavevectors": 4, "frequency_cm-1": 41, "speed_km_per_s": 4.4, "lifetime_ps": 12, "percent_of_heat": 1.9}], "heat_capacity_weighted_anharmonic_linewidth_percent_of_frequency": 5.2, "cubic_forces_at_classical_thermal_displacements_percent_of_harmonic": 21, "four_phonon_percent_of_heat_carrying_phonons_scattering": 14, "tunnelling_percent_of_conductivity": 14}, "structure": {"cell": {"a": 9.926, "b": 3.901, "c": 7.873, "beta": 112.29}, "sites": [["Ba", "2a", 0, 0, 0], ["Ta", "4i", 0.1729, 0, 0.6098], ["O", "4i", 0.0061, 0, 0.6636], ["O", "4i", 0.3028, 0, 0.4394], ["O", "4i", 0.3097, 0, 0.8426]], "relaxed_in": "r²SCAN", "starting_structure": "a calculated one from the Alexandria database"}, "ground_state": {"method": "r²SCAN", "program": "dft", "energy_above_hull_meV_per_atom": 66, "magnetic_order": "none"}, "notes_on_the_results": {"notes": ["The direction of the lowest principal value lies 15° from c.", "The conductivity would be 16% higher without four-phonon scattering, and unchanged in the relaxation-time approximation.", "Our own correction for the longest sound waves, which phono3py's mesh samples poorly, gives 11% of the conductivity.", "The grains' walls are taken to scatter every phonon. The conductivity in grains includes 0.36 W/(m K) of tunnelling, which was calculated again with the walls' scattering added to the modes' widths. The values by axis within one grain include tunnelling.", "Tunnelling isn't calculated again for the mean values without four-phonon scattering and with one isotope of each element, but is held at 0.35 W/(m K).", "By the fitted force constants, the lowest optical mode at Γ is 80 cm⁻¹, moving the atoms mostly along b, with 72% of its kinetic energy on Ba and 24% on Ta; and the lowest mode of the waves that double the cell, at the zone-boundary point q = (1, 0, 0), is 30 cm⁻¹, with 57% of its kinetic energy on Ba, 32% on Ta and 11% on O. Under 40 cm⁻¹ the fit can be off by tens of cm⁻¹, and can hide a weak instability. A mode can be low because its atoms are heavy, so these shares needn't show which atom is held most loosely.", "At 600 K its phonons are strongly damped. Heat then also shifts their frequencies, which is left out, and can change the value by a third or more.", "A separate calculation of its harmonic spectrum, by frozen waves, found no imaginary mode at its own wavevectors.", "The remaining notes are on the crystal's structure and ground state.", "The crystal lies 66 meV per atom above another structure of this formula, one built by analogy with a form of BaNb₂O₆, in space group Pbam."]}, "run_times": {"this_property": ["Drawing of randomly displaced supercells: 1 s on 4 vCPUs (AMD EPYC).", "r²SCAN single point, 160 runs: from 12 s (27 atoms, 2×2×2 k-mesh) to 48 s (36 atoms, 12 k-points) on 4 vCPUs (Intel Xeon), summing to 72 min.", "r²SCAN single point, 2 runs (45 atoms, 12 k-points): 11 to 21 s each on 16 vCPUs (Intel Xeon).", "r²SCAN DFPT permittivity and Born charges with their ground state (9 atoms, 72 k-points, further k-points of its own for the field's response): 10 s on 16 vCPUs (Intel Xeon).", "phono3py and FourPhonon, phonon Boltzmann transport with three-phonon scattering and randomly sampled four-phonon processes, after a fit of force constants to given forces (9 atoms, 1,050 three-phonon q-points): 6.4 min on 16 vCPUs (Intel Xeon).", "Together these used 6.7 vCPU-hours."]}}